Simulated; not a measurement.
{"formula": "Sr2GaSbO6", "space_group": "I4/m", "property": "point defect", "of": {"defect": "Si on Sb's site"}, "method": {"name": "HSE06 supercell at one k-point, with the atoms held where r²SCAN left them after a search in PBEsol, and corrected for its size", "program": "VASP 6.6.1, with our DFT code for the band gap and the permittivities, and pydefect 0.10.1 for the correction", "known_error": "Only two deep acceptors' levels were checked, which were 0.06 and 0.13 eV deeper than measured; it binds localised holes less deeply than our study in r²SCAN, by up to 2 eV in the widest gaps."}, "notes": ["Charges from +3 to −1 were calculated, in a supercell of 60 atoms whose images lie 9.6 Å apart. There, at one mean-value k-point, away from Γ, VASP relaxed 18 defect structures with PBEsol, and then, with r²SCAN, the best at each charge that the defect held. A relaxation stops, often at its first step in the second functional, once it is predicted to gain under 4 meV more in the first or 8 meV in the second, and that gain is counted. One that runs out of steps may have up to 50 meV left. The size correction (after Kumagai and Oba) uses a static permittivity of 17.3 to 17.6 by axis.", "VASP then ran HSE06 on six of the defect's structures and on the perfect cell, with the atoms held. Those are the states that were stable in r²SCAN or might become so, and the hybrid hasn't tested any other charge. The valence-band top is the perfect cell's highest level, moved by r²SCAN's step from its k-point to the true top, and the gap of 3.2 eV is HSE06's by our DFT code. These values leave out spin–orbit coupling, which hardly changes the ground state's gap.", "Only the nearest neighbours are listed, so longer bonds may be left out.", "The remaining notes are on the crystal's structure and ground state.", "The gap in r²SCAN is typically 20 to 30% too narrow, by our tests."], "caution": "Some of these results are doubtful; see the notes after them.", "structure": {"cell": {"a": 5.535, "c": 7.961}, "sites": [["Sr", "4d", 0, 0.5, 0.25], ["Ga", "2a", 0, 0, 0], ["Sb", "2b", 0, 0, 0.5], ["O", "4e", 0, 0, 0.2513], ["O", "8h", 0.2151, 0.2847, 0]], "relaxed_in": "r²SCAN", "starting_structure": "a calculated one from the Materials Project"}, "values": {"host_band_gap_eV": 3.23, "stable_charges": null, "transition_levels": [{"charges": "+2/0", "above_valence_band_eV": null, "below_conduction_band_eV": null}, {"charges": "0/-1", "above_valence_band_eV": 1.1, "below_conduction_band_eV": 2.13}]}, "ground_state": {"method": "r²SCAN", "program": "our DFT code", "energy_above_hull_meV_per_atom": 0, "magnetic_order": "none"}, "notes_on_the_results": {"notes": ["The study in r²SCAN has these doubts. At a charge of +1, but for the move of the valence-band top to HSE06's, holes are bound hardly more deeply than in the perfect crystal, if at all, and may lie on the host. So that charge isn't counted. By this method a hole also traps itself in the perfect crystal, by 0.35 eV, so no more than the rest of its depth binds it to the defect. Whether a charge more positive than 0 is stable isn't known, since that turns on an energy that this method can't give. The hybrid ran only on its structures, so a level beside a charge of +1 isn't settled here either.", "As the Fermi level rises through the gap, the defect's charge seems to go from +2 to 0, then −1. (+2/0) isn't settled, and came out 0.83 eV above the valence-band top and 2.41 eV below the conduction-band bottom. It takes more than one electron at once (negative U), and there the charge +1 lies 0.45 eV higher. (0/−1) lies 1.10 eV above the valence-band top and 2.13 eV below the conduction-band bottom.", "Counting from the valence-band top, the study from r²SCAN's energies, in the same gap, has (+3/+2) at 0.19 eV; (+2/+1) at 0.69 eV; (+1/0) unsettled at 0.86 eV; (0/−1) at 1.40 eV. That study's energy at a charge of 0 isn't plain r²SCAN's, whose self-interaction tends to spread a carrier. The trapped hole's energy is taken from its orbital, as calculated in the same structure without that carrier. Not all of that study's levels are settled.", "At a charge of −1, it has 6 O at 1.85 Å, where Sb had 6 O at 1.98 Å. At a charge of 0, with one unpaired electron and 85% of the atoms' spin on two O, it has 6 O at 1.77 to 1.90 Å, where Sb had 6 O at 1.98 Å. At a charge of +2, with one unpaired electron and 55% of the atoms' spin on two O, it has 6 O at 1.69 to 1.83 Å, where Sb had 6 O at 1.98 Å, and lies 0.3 Å off the site, and two O have formed a bond of 1.52 Å.", "At a charge of +2, HSE06 leaves a force of 0.8 eV/Å, net of any in the perfect cell, on an atom, so that state might gain up to some tenths of an eV by relaxing. With self-interaction taken out, the study in r²SCAN traps a hole 1.40 eV from the valence-band top, at a charge of 0. Methods can differ by half an eV or more on such a carrier, even on one structure.", "HSE06 often makes so wide a gap too narrow, by a few tenths of an eV or, in the widest, by over 2 eV, so levels may lie further from one edge or both than is given, and one just inside the true gap may be missed."]}, "run_times": {"this_property": ["Our DFT code, HSE06 single point with band energies (10 atoms, 4×4×4 k-mesh, bands at 2 k-points): 12 s on 16 vCPUs (AMD EPYC).", "Our DFT code, r²SCAN single point with band energies (10 atoms, 6×6×6 k-mesh, bands at 4 k-points): 12 s on 4 vCPUs (Intel Xeon Platinum 8259CL).", "Our DFT code, r²SCAN DFPT Γ-point phonons, permittivity and Born charges with their ground state (10 atoms, 5×5×5 k-mesh, further k-points of its own for the field's response): 45 s on 4 vCPUs (AMD EPYC 9R45).", "pydefect, finite-size charge corrections, 32 runs: 1 to 4 s each on 4 vCPUs, summing to 75 s.", "Its runs, timed or not, include those on the perfect crystal, and the semilocal search for the defect's structures."]}}